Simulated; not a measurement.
{"formula": "Tl3Bi(PO4)2", "space_group": "P-3m1", "property": "band gap", "method": {"name": "HSE06, without phonons or spin–orbit coupling, but for the values that name the coupling", "program": "dft", "known_error": "In our tests on 56 compounds of Tl, Pb or Bi, HSE06 without spin–orbit coupling missed the measured gap by 0.5 eV on average, and was usually too wide."}, "notes": ["HSE06's band edges were sought on its k-mesh, at points where the ground state's bands lie at or near their edges, and where its own levels pointed to a narrower gap. So a place that symmetry doesn't fix is usually taken from those bands, and is only rough.", "The change that spin–orbit coupling makes to the gap is from HSE06 made self-consistent with it.", "In our tests on 16 gaps under 4 eV, HSE06 with the coupling was 0.2 eV narrower than measured on average, and it can be 1 eV narrower in an ionic crystal.", "Coordinates of k are in the reciprocal axes of the conventional cell."], "values": {"band_gap_eV": 4.64, "gap_type": "indirect", "valence_top_at": "L", "conduction_bottom_at": "near k = (0.47, 0, 0.28)", "least_direct_gap_eV": 4.68, "least_direct_gap_at": "L", "band_gap_with_spin_orbit_eV": 4.18, "least_direct_gap_with_spin_orbit_eV": 4.32}, "structure": {"cell": {"a": 5.749, "c": 8.153}, "sites": [["Tl", "1a", 0, 0, 0], ["Tl", "2d", "1/3", "2/3", 0.235], ["Bi", "1b", 0, 0, 0.5], ["P", "2d", "1/3", "2/3", 0.7385], ["O", "2d", "1/3", "2/3", 0.925], ["O", "6i", 0.1862, 0.8138, 0.6752]], "relaxed_in": "r²SCAN", "starting_structure": "a calculated one from the Alexandria database"}, "ground_state": {"method": "r²SCAN", "program": "dft", "energy_above_hull_meV_per_atom": 63, "band_gap_eV": 3.97, "band_gap_with_spin_orbit_eV": 3.5, "magnetic_order": "none"}, "notes_on_the_results": {"notes": ["At their nearest, the two edges' k-points lie 0.17 Å⁻¹ apart."]}, "run_times": {"this_property": ["HSE06 single point with band energies, 2 runs (14 atoms): 14 s (18 k-points, bands at 3 k-points) and 22 s (36 k-points, bands at 6 k-points) on 16 vCPUs (Intel Xeon).", "HSE06+SOC single point with band energies (14 atoms, 18 k-points, bands at 3 k-points): 2.4 min on 16 vCPUs (Intel Xeon).", "Together these used 47 vCPU-minutes."]}}